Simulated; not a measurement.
{"material": "amorphous Sb₁₇Ge₅Se₄₆Te₃₂", "nominal_atomic_percent": {"Ge": 5.0, "Sb": 17.0, "Se": 46.0, "Te": 32.0}, "how_its_cells_were_made": "A learned potential (a NEP) cooled 6 melts of about 100 atoms (starting temperature 1200 K) at 0.7 K/ps, under 0.3 GPa, and another, PET-MAD, annealed them. VASP, in r²SCAN+rVV10 without spin, then relaxed each glass's atoms and volume at 0 K. The melts were cooled under a load, which was chosen to bring six trial glasses near their measured densities. So fast a quench leaves more disorder than a real glass has, and the composition may really crystallise or unmix.", "cell": "Number 2 of 6. One cell's values scatter about the glass's.", "atoms_in_the_cell": {"Ge": 5, "Sb": 18, "Se": 47, "Te": 33}, "structure": {"method": "A learned potential's quench, last relaxed in r²SCAN+rVV10 by our DFT code.", "cubic_cell_side_angstrom": 14.948, "positions_angstrom": {"Ge": [[6.81, 10.29, 11.38], [6.06, 0.61, 12.96], [1.57, 3.36, 8.68], [5.26, 0.09, 5.37], [3.38, 9.37, 10.68]], "Sb": [[13.36, 11.78, 13.97], [8.1, 7.34, 13.66], [6.49, 4.71, 10.47], [6.32, 8.6, 7.94], [8.01, 8.74, 2.3], [2.22, 12.47, 12.29], [12.13, 10.95, 9.57], [0.05, 5.33, 0.28], [5.14, 11.97, 3.51], [7.64, 13.73, 10.65], [13.06, 8.03, 12.45], [8.85, 13.08, 4.14], [3.13, 2.38, 0.69], [11.6, 14.47, 8.02], [2.07, 5.77, 11.46], [6.84, 3.96, 14.3], [4.96, 2.82, 7.42], [9.15, 11.68, 7.8]], "Se": [[11.56, 10.21, 12.18], [11.95, 13.96, 13.7], [0.76, 5.52, 9.2], [3.9, 0.4, 7.29], [7.74, 9.63, 14.84], [4.29, 8.79, 1.56], [14.18, 10.93, 4.09], [5.88, 14.85, 0.23], [11.08, 2.01, 1.06], [7.98, 11.99, 12.53], [8.07, 5.81, 8.62], [6.33, 11.11, 9.21], [5.44, 3.16, 1.88], [10.09, 9.52, 8.79], [6.52, 13.08, 5.8], [7.42, 12.13, 2.2], [11.19, 13.29, 2.45], [6.43, 2.1, 5.25], [6.92, 2.32, 9.25], [1.47, 8.32, 11.64], [8.66, 0.74, 3.22], [6.29, 5.83, 7.04], [5.1, 14.25, 11.25], [14.93, 3.48, 3.41], [14.78, 5.08, 12.66], [8.44, 6.22, 1.77], [8.36, 0.74, 12.28], [11.62, 2.32, 12.07], [2.66, 11.47, 9.83], [4.85, 9.74, 6.04], [2.06, 0.06, 11.68], [2.6, 4.95, 0.55], [8.09, 8.31, 11.25], [8.42, 4.43, 12.08], [14.72, 11.72, 11.79], [3.41, 2.82, 9.94], [0.52, 7.95, 0.33], [10.46, 9.65, 2.73], [4.22, 7.68, 9.24], [5.05, 2.79, 12.8], [4.79, 9.77, 12.56], [2.08, 3.18, 6.33], [13.4, 8.1, 8.57], [8.33, 10.37, 5.66], [10.87, 13.17, 10.23], [11.61, 12.2, 6.76], [4.18, 14.4, 3.34]], "Te": [[14.65, 0.86, 12.34], [4.07, 11.25, 0.85], [13.32, 8.72, 1.61], [11.99, 5.14, 3.01], [5.46, 6.37, 13.86], [1.34, 11.26, 2.47], [9.24, 2.83, 8.02], [14.39, 1.82, 9.09], [12.01, 6.4, 7.19], [2.28, 8.32, 3.09], [10.08, 13.07, 0.27], [11.42, 3.76, 14.24], [0.51, 11.01, 6.3], [8.56, 0.92, 0.73], [9.03, 0.26, 7.03], [0.79, 5.13, 5.27], [0.17, 14.75, 5.61], [13.04, 7.25, 4.52], [12.15, 4.21, 10.33], [0.72, 13.36, 0.43], [0.16, 14.2, 8.3], [10.5, 8.87, 5.2], [0.66, 8.42, 7.17], [1.92, 1.81, 3.24], [12.53, 0.55, 5.08], [7.29, 5.84, 4.14], [0.04, 1.17, 0.12], [10.3, 4.13, 4.96], [10.98, 6.5, 11.17], [12.32, 3.03, 6.51], [11.6, 7.44, 14.78], [4.75, 5.25, 3.26], [3.46, 7.68, 5.59]]}}, "density": {"method": "The volume that VASP's r²SCAN+rVV10 gave after the learned potential's quench.", "known_error": "It was about 4% under the measured density in 32 chalcogenide glasses and films.", "g_per_cm3": 5.21}, "thermal_conductivity": {"method": "Calculated by the harmonic theory of Allen and Feldman, in r²SCAN+rVV10 without spin, by our plane-wave PAW DFT code. That relaxed the cell's atoms again at its volume, to 0.003 eV/Å, and found its force constants by perturbation theory, at 300 eV and Γ. They were interpolated to 4×4×4 wavevectors. The long-ranged forces of the Born charges are left out in this cell, where the filled and empty levels at that k-point, which may be a defect's, lie within 0.5 eV, and the levels there are smeared by 0.05 eV. A mode's diffusivity sums its couplings to the others by the heat flux, and we gave that sum's delta function a Gaussian's standard deviation of 0.29 meV, which is four spacings of the lower half of the modes. The modes have Bose–Einstein statistics, and the structure is frozen at every temperature. Anharmonicity, the long free paths of sound waves, any electrons' heat and a film's interfaces are left out.", "known_error": "It usually reads low, and it failed its check on changes. For about 35 chalcogenide glasses and films at room temperature, it gave a median of about 0.75 of the measured value, and 0.6 to 1.15 for eight in ten. Most bulk selenides read about 0.7, as did Ge₂Sb₂Te₅, the best-measured film, while one laboratory's films and two Te-rich glasses mostly read high. It followed the changes among bulk Ge–Ga–Se glasses, but among like tellurides it did worse than assuming none. Other temperatures are unchecked, and many such glasses soften or crystallise below 600 K.", "cautions": ["Some of these results are doubtful; see the notes after them."], "at_300_k_w_per_m_k": 0.148, "along_x_y_and_z_at_300_k_w_per_m_k": [0.135, 0.158, 0.152], "by_temperature_w_per_m_k": {"100 K": 0.139, "150 K": 0.144, "200 K": 0.146, "250 K": 0.147, "300 K": 0.148, "400 K": 0.149, "500 K": 0.149, "600 K": 0.149}, "notes_on_the_results": {"cautions": ["In this cell, some interpolated modes away from Γ are imaginary, and are left out."]}}, "run_times": ["r²SCAN+rVV10 relaxation, perturbation theory and Allen–Feldman sums in our DFT code (103 atoms): 3,205 s on 16 vCPUs (AMD EPYC)."]}